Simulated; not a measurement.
{"formula": "Cs2SnSb2S6", "space_group": "P-3", "property": "refractive index and optical absorption", "method": {"name": "r²SCAN+rVV10 by independent particles, moved to HSE06's gap, without excitons, local fields, phonons or spin–orbit coupling", "program": "dft", "known_error": "In our tests on 54 crystals with direct gaps over 1.2 eV, it missed the refractive index measured below the gap by 3% on average, while Abbe numbers were about a quarter too high, and absorption near the edge was often only half the measured."}, "notes": ["Local fields, which are strong in a molecule or a molecular ion, would lower the index most along its bonds, and can halve the birefringence. If p, d or f levels of Sb form a band edge, spin–orbit coupling mixes them, which can brighten a weak or forbidden transition, though not one that parity forbids, and can shrink the spread between polarisations.", "The onsets share the error of HSE06's gap. In our tests on 150 semiconductors to which it gave 1 to 4 eV, HSE06 missed the measured gap by 0.3 eV on average, and was up to about 1 eV too narrow in ionic ones.", "The remaining notes are on the crystal's structure and ground state.", "The gap in r²SCAN+rVV10 is typically 20 to 30% too narrow, by our tests."], "structure": {"cell": {"a": 6.945, "c": 7.915}, "sites": [["Cs", "2d", "1/3", "2/3", 0.4212], ["Sn", "1a", 0, 0, 0], ["Sb", "2d", "1/3", "2/3", 0.9563], ["S", "6g", 0.116, 0.3271, 0.7937]], "relaxed_in": "r²SCAN+rVV10", "starting_structure": "a calculated one, made by putting other elements into a structure from the Materials Project or the Crystallography Open Database and relaxing it with the learned potential PET-OMat"}, "values": {"refractive_index_at_long_wavelengths": 2.4, "electronic_permittivity": 5.74, "refractive_index_at_589_nm": 2.7, "refractive_index_at_589_nm_by_polarisation": {"across c": 2.86, "along c": 2.36}, "birefringence_at_long_wavelengths": 0.242, "birefringence_at_589_nm": 0.497, "abbe_number": null, "onset_of_direct_absorption_at_1_per_μm_eV": 2.14, "onset_above_band_gap_eV": 0.15, "onset_of_direct_absorption_at_10_per_μm_eV": 2.95, "direct_absorption_at_589_nm_per_μm": 0, "efficiency_of_an_ideal_solar_cell_0.5_μm_thick_by_direct_absorption_percent": 17.2}, "ground_state": {"method": "r²SCAN+rVV10", "program": "dft", "energy_above_hull_meV_per_atom": 0, "magnetic_order": "none"}, "notes_on_the_results": {"notes": ["Every transition is moved up by 0.50 eV, which makes the least direct gap 2.14 eV, as in HSE06. The band gap in HSE06 is 1.99 eV, and without phonons nothing is absorbed between the two.", "The transition across r²SCAN+rVV10's least direct gap, at Γ, is forbidden or nearly so: its Kane energy 2|p|²/m is under 0.01 eV. The first transition at that point whose mean Kane energy is 1 eV or more lies 0.59 eV higher.", "Some polarisation reaches 1 per μm at 2.14 eV, and at 2.38 eV all of them do, a spread of 0.24 eV. By axis, it is first reached at 2.14 eV across c and 2.38 eV along c.", "Up to 9 eV, the mean ε₂, smoothed by 0.1 eV, has peaks of 0.84 at 2.3 eV, 2.9 at 3.2 eV, 7.3 at 5.6 eV and 9.6 at 7.0 eV.", "The mean index rises by 0.0912 from 656 to 486 nm, for an Abbe number of 18.7, which doesn't count, since the crystal absorbs at or near those wavelengths.", "Sunlight (AM1.5G) offers 14.7 mA/cm² above the band gap of 1.99 eV, of which a film 500 nm thick on a mirror, with no reflection at its front, absorbs 11.1 by direct transitions. With only the radiative loss of a perfect absorber with that gap, a film's efficiency would be 17.2%."]}, "run_times": {"this_property": ["HSE06 single point with band energies (11 atoms, 4×4×4 k-mesh, bands at 1 k-point): 21 s on 16 vCPUs (Intel Xeon 6975P-C).", "r²SCAN+rVV10 single point with independent-particle optics (11 atoms, 4×4×4 k-mesh, 108 bands, k·p interpolation between the k-points): 45 s on 4 vCPUs (Intel Xeon).", "r²SCAN+rVV10 single point with independent-particle optics (11 atoms, 4×4×4 k-mesh, 1 k-point for the optics, 22 empty bands): 30 s on 4 vCPUs (Intel Xeon).", "Together these used 11 vCPU-minutes."]}}